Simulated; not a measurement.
{"formula": "Mg3ZnO4", "space_group": "P-43m", "property": "self-trapping of a carrier as a small polaron", "of": {"carrier": "electron"}, "method": {"name": "r²SCAN supercell at one k-point, searched from several distortions in PBEsol, with the carrier's self-interaction avoided by taking its energy from an orbital of the distorted, neutral cell and its forces from a run with a twentieth of it", "program": "VASP 6.6.1, with our DFT code for the permittivities", "known_error": "In 34 cases in oxides and halides, of which only three were free holes, it agreed with measurement on whether a carrier traps itself."}, "notes": ["A starting distortion around a single atom was calculated for Zn and Mg, and for no other element.", "The remaining notes are on the crystal's structure and ground state.", "The gap in r²SCAN is typically 20 to 30% too narrow, by our tests."], "caution": "The crystal's structure or ground state is in some doubt; see the notes after the results.", "values": {"trapping_energy_eV": 0.0}, "structure": {"cell": {"a": 4.557}, "sites": [["Mg", "3c", 0, 0.5, 0.5], ["Zn", "1a", 0, 0, 0], ["O", "4e", 0.2518, 0.2518, 0.2518]], "relaxed_in": "r²SCAN", "starting_structure": "a calculated one from the Alexandria database"}, "ground_state": {"method": "r²SCAN", "program": "our DFT code", "energy_above_hull_meV_per_atom": 107, "magnetic_order": "none"}, "notes_on_the_results": {"notes": ["The supercell has 72 atoms, and its images lie 10.2 Å apart. In that cell, at one mean-value k-point, away from Γ, VASP relaxed two starting distortions with PBEsol, in which none bound the electron, and then the likeliest of them with r²SCAN. In r²SCAN, at that k-point, the undistorted cell's lowest empty orbital is 59% on O, 22% on Zn and 19% on Mg, counting only what lies within spheres about the atoms, which would miss much of it if it is s-like.", "No self-trapped electron was found. From the likeliest starting structure it spread too far to count as localised in both functionals, even when the forces that it exerts on the atoms were artificially increased. So the trapping energy is given as 0. A large polaron, wider than the cell, isn't ruled out.", "The remaining notes are on the crystal's structure and ground state.", "Another structure of this formula, one from the Materials Project in space group Pm-3m, lies 85 meV per atom below the crystal."]}, "run_times": {"this_property": ["Our DFT code, r²SCAN single point (8 atoms, 5×5×5 k-mesh): 5 s on 4 vCPUs (AMD EPYC).", "Our DFT code, r²SCAN DFPT Γ-point phonons, permittivity and Born charges with their ground state (8 atoms, 5×5×5 k-mesh, further k-points of its own for the field's response): 24 s on 4 vCPUs (AMD EPYC)."]}}